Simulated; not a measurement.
{"formula": "Ag8Al2Sn", "space_group": "C2/m", "property": "Bader charges", "method": {"name": "r²SCAN, with Bader's analysis of the density", "program": "our DFT code", "known_error": "In our tests on over 100 crystals, our DFT code's and VASP's mean charges of an element differed by 0.01 e in the median, and by about 0.3 e at most, in perchlorates, where our DFT code's match a calculation with all the electrons."}, "notes": ["Sites are numbered by element in the order of the structure's list, and are given only where an element's atoms differ by 0.05 e or more.", "A Bader charge is not an oxidation state: in a salt it's usually smaller, and in an alloy it also counts how the atoms share the space.", "Our own script averages the atoms' charges, and gives any maximum of the density on a bond between two like atoms of a non-metal or metalloid to those atoms.", "Electrons between the atoms, as in an electride, count as an atom's unless the density has a maximum there.", "The values leave out spin–orbit coupling.", "The remaining notes are on the crystal's structure and ground state.", "r²SCAN puts grey tin, the reference for Sn, about 0.1 eV per atom too far below white tin, the metal (against the real difference in Mehl et al., arXiv:2010.07168). So a metal's formation energy can be about 0.1 eV too high for each Sn atom, as our fit to measured intermetallics also finds, with a wide scatter. That changes its energy above the hull only where elemental Sn is a competing phase."], "structure": {"cell": {"a": 14.636, "b": 4.172, "c": 6.532, "beta": 106.44}, "sites": [["Ag", "4i", 0.0988, 0, 0.4639], ["Ag", "4i", 0.1836, 0, 0.9192], ["Ag", "4i", 0.3534, 0, 0.7906], ["Ag", "4i", 0.4516, 0, 0.2748], ["Al", "4i", 0.2762, 0, 0.3575], ["Sn", "2a", 0, 0, 0]], "relaxed_in": "r²SCAN", "starting_structure": "a calculated one from the Alexandria database"}, "values": {"mean_charges_e": {"Ag": -0.29, "Al": 1.04, "Sn": 0.26}, "charges_of_unlike_sites_e": {"Ag1": -0.31, "Ag2": -0.25, "Ag3": -0.43, "Ag4": -0.17}, "mean_basin_volumes_Å3": {"Ag": 18.5, "Al": 11.6, "Sn": 20.3}}, "ground_state": {"method": "r²SCAN", "program": "our DFT code", "energy_above_hull_meV_per_atom": 51, "magnetic_order": "none"}, "run_times": {"this_property": ["Our DFT code, r²SCAN single point with Bader charges (11 atoms, 450 k-points): 15 s on 16 vCPUs (AMD EPYC)."]}}